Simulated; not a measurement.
{"formula": "Ta2MnAl3", "space_group": "R-3m", "property": "altermagnetism and spin splitting", "method": {"name": "r²SCAN", "program": "dft", "known_error": "Its classing of a given order agreed with a second analysis for all 137 antiferromagnets in our tests, so it is as sure as the calculated order and structure."}, "notes": ["The values leave out spin–orbit coupling.", "The remaining notes are on the crystal's structure and ground state.", "r²SCAN can give a metal moments that are too large, or that the real one lacks, and can choose the wrong order."], "caution": "The crystal's structure or ground state is in some doubt; see the notes after the results.", "values": {"is_altermagnet": false, "largest_spin_moment_within_a_sphere_μB": 2.91}, "structure": {"cell": {"a": 5.083, "c": 12.246}, "sites": [["Ta", "6c", 0, 0, 0.3752], ["Mn", "3a", 0, 0, 0], ["Al", "9d", 0.5, 0, 0.5]], "relaxed_in": "r²SCAN", "starting_structure": "a calculated one from the Alexandria database"}, "ground_state": {"method": "r²SCAN", "program": "dft", "energy_above_hull_meV_per_atom": 0, "magnetic_order": "antiferromagnetic"}, "notes_on_the_results": {"notes": ["In the calculated order, spins are opposed in 1/3 of the Mn–Mn pairs at 5.03 Å and in 2/3 at 5.08 Å. The real crystal's pattern can be another.", "It isn't an altermagnet, since a translation takes one spin's atoms to the other's, which makes the two spins' bands the same at every k-point. None of the orders that were searched is one.", "The remaining notes are on the crystal's structure and ground state.", "In its magnetic order, a distortion shifts atoms by up to 0.01 Å, which is averaged out in the structure that is given."]}}